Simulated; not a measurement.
{"formula": "Zn3BeO4", "space_group": "Pmn2_1", "property": "piezoelectric response", "method": {"name": "r²SCAN, from the Berry phases and stresses of strained cells, the Born charges and the vibrations at Γ, at 0 K", "program": "dft", "known_error": "In our tests of r²SCAN on three crystals like wurtzite, d₃₃ was 2 to 20% from the measured one, and a soft crystal's coefficients, or those whose electrons' and atoms' parts largely cancel, can be much further off."}, "notes": ["The coefficients are the independent ones of one domain, in Voigt's notation, with x along a and y in the plane of a and b. e is for a held strain, and d for a free crystal.", "The remaining notes are on the crystal's structure and ground state.", "The gap of an oxide of Zn, Cd, In or tetravalent Sn in r²SCAN is often half the real one."], "caution": "The crystal's structure or ground state is in some doubt; see the notes after the results.", "structure": {"cell": {"a": 6.163, "b": 5.35, "c": 5.011}, "sites": [["Zn", "2a", 0, 0.1536, 0], ["Zn", "4b", 0.2476, 0.3283, 0.4979], ["Be", "2a", 0, 0.8273, 0.4966], ["O", "2a", 0, 0.1199, 0.6066], ["O", "2a", 0, 0.8229, 0.1689], ["O", "4b", 0.2231, 0.6817, 0.6047]], "relaxed_in": "r²SCAN", "starting_structure": "a calculated one from the Alexandria database"}, "values": {"largest_longitudinal_e_C_per_m2": 1.1, "largest_longitudinal_d_pC_per_N": 6.8, "largest_shear_d_pC_per_N": 10.1, "size_of_hydrostatic_d_pC_per_N": 0.5, "largest_longitudinal_g_mV_m_per_N": 74.4, "largest_thickness_coupling_k2_percent": 5.1, "largest_shear_thickness_coupling_k2_percent": 8.7, "largest_clamped_film_e31f_C_per_m2": 1.04, "largest_harvesting_figure_GPa": 12.9, "e_C_per_m2": {"e15": 0.46, "e24": 0.48, "e31": 0.57, "e32": 0.6, "e33": -1.1}, "d_pC_per_N": {"d15": 8.2, "d24": 8.8, "d31": 3.6, "d32": 3.7, "d33": -6.8}, "elastic_constants_GPa": {"C11": 243, "C12": 130, "C13": 114, "C22": 249, "C23": 115, "C33": 284, "C44": 53.9, "C55": 56.1, "C66": 56.1}}, "ground_state": {"method": "r²SCAN", "program": "dft", "energy_above_hull_meV_per_atom": 23, "magnetic_order": "none"}, "notes_on_the_results": {"notes": ["The longitudinal e is largest in size along c, at −1.10 C/m². Of that, +0.65 comes from the electrons with the atoms held, and −1.75 from the atoms' shifts, to which the vibration at 350 cm⁻¹ (61% O and 31% Zn, by kinetic energy) gives −1.29.", "A plate's most nearly longitudinal thickness vibration has a coupling k² of up to 5.1%, with the plate's normal along c. Along it, the static permittivity with the cell held is 9.0, and the stiffness against stretching is 284 GPa. A shear thickness vibration's k² is up to 8.7%, with the normal along (x, y, z) = (0.00, 0.54, 0.84). Its motion is along (x, y, z) = (0.00, 0.89, −0.45), with an e of 0.72 C/m² in size and a stiffness at zero field of 70.5 GPa. The static permittivity along that normal is 8.8.", "In a film that its substrate holds in the plane, the transverse coefficient e₃₁,f, which is the charge on its faces for a stretch in the plane, is up to 1.04 C/m² in size, with the film's normal along c. With that normal, e₃₁,f is +1.04 C/m² for a stretch along (x, y, z) = (0.00, 1.00, 0.00), against +1.02 for one across that. Of the +1.04, −0.60 comes from the electrons with the atoms held, and +1.64 from the atoms' shifts, to which the vibration at 350 cm⁻¹ (61% O and 31% Zn, by kinetic energy) gives +1.30. The harvesting figure e₃₁,f²/ε is up to 12.9 GPa, with the normal along c, where the film's relative permittivity is 9.5.", "In size, the largest longitudinal d is 6.8 pC/N, along c. The largest voltage coefficient g of a plate with electrodes on its faces, which is d over the free crystal's permittivity, both along its normal, is 74.4 mV m/N, along c. The largest shear coefficient of any cut is 10.1 pC/N in size, with the field along (x, y, z) = (0.00, 0.51, 0.86), and the shear in a plane that contains the field. The hydrostatic coefficient, which is the polarisation that an equal pressure on all sides gives, is 0.5 pC/N in size. For a field along the polar axis, in whichever sense gives the larger result, the least of the three principal strain coefficients is −3.7 pC/N.", "The remaining notes are on the crystal's structure and ground state.", "Learned potentials relaxed some other structures of this formula and put them higher, and DFT didn't calculate them, so one may still be lower."]}, "run_times": {"this_property": ["r²SCAN DFPT Γ-point phonons, permittivity and Born charges with their ground state (16 atoms, 96 k-points, further k-points of its own for the field's response): 62 s on 16 vCPUs (AMD EPYC).", "r²SCAN single point with Berry-phase polarisation, 7 runs (16 atoms, 100 k-points): 27 to 40 s each on 4 vCPUs (AMD EPYC), summing to 4.2 min.", "Together these used 33 vCPU-minutes."]}}